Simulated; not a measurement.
{"formula": "LiSrP", "space_group": "P6_3/mmc", "property": "electric field gradients and quadrupole couplings", "method": {"name": "r²SCAN", "program": "dft", "known_error": "In our tests on 74 crystals, 83 quadrupole couplings of various elements lay typically 10% from the measured ones, and within 25% four times in five, though small ones can be far off."}, "notes": ["The gradients are for atoms at rest. Vzz is the tensor's principal value of largest size. A coupling is the size of eQVzz/h, for the isotope's tabulated quadrupole moment Q (Stone, IAEA, INDC(NDS)-0833, 2021).", "The remaining notes are on the crystal's structure and ground state.", "The gap in r²SCAN is typically 20 to 30% too narrow, by our tests."], "structure": {"cell": {"a": 4.373, "c": 8.047}, "sites": [["Li", "2c", "1/3", "2/3", 0.25], ["Sr", "2a", 0, 0, 0], ["P", "2d", "1/3", "2/3", 0.75]], "relaxed_in": "r²SCAN", "starting_structure": "a calculated one from the Materials Project"}, "values": {"sites": {"Li": {"Vzz_1e21_V_per_m2": 0.36, "asymmetry": 0.0, "Vzz_axis": "along c", "isotope": "7Li", "quadrupole_coupling_size_MHz": 0.35, "highest_NQR_line_MHz": 0.175}, "Sr": {"Vzz_1e21_V_per_m2": -1.65, "asymmetry": 0.0, "isotope": "87Sr", "quadrupole_coupling_size_MHz": 12.1, "highest_NQR_line_MHz": 2.02}, "P": {"Vzz_1e21_V_per_m2": 1.36, "asymmetry": 0.0}}}, "ground_state": {"method": "r²SCAN", "program": "dft", "energy_above_hull_meV_per_atom": 0, "magnetic_order": "none"}, "run_times": {"this_property": ["r²SCAN single point with electric field gradients (6 atoms, 405 k-points): 4 s on 4 vCPUs (AMD EPYC)."]}}